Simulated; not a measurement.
{"formula": "VCrCo", "space_group": "P4/nmm", "property": "electric field gradients and quadrupole couplings", "method": {"name": "r²SCAN", "program": "dft", "known_error": "In our tests on 74 crystals, none a known magnet or with a U, 83 quadrupole couplings lay typically 10% from the measured ones, but small ones can be far off, and in four salts with nearly degenerate d orbitals Fe's Mössbauer splittings were mostly 1.6 to 3 times too large."}, "notes": ["The gradients are for atoms at rest. Vzz is the tensor's principal value of largest size. A coupling is the size of eQVzz/h, for the isotope's tabulated quadrupole moment Q (Stone, IAEA, INDC(NDS)-0833, 2021).", "The gradients are those of the magnetic state, whose order, uneven filling of the orbitals or slight distortion can give a site a gradient or an asymmetry that the structure's symmetry forbids. Where it makes a site's atoms differ, the largest is given. An NQR line leaves out the hyperfine field of that order, which would split it.", "The remaining notes are on the crystal's structure and ground state.", "r²SCAN puts the magnetic metals Cr, Fe and Co too low in energy beside many of their compounds, so one that has been made can seem unstable, most of all where that element is among its competing phases.", "r²SCAN can give a metal moments that are too large, or that the real one lacks, and can choose the wrong order."], "caution": "Some of these results are doubtful; see the notes after them.", "structure": {"origin_choice": 2, "cell": {"a": 2.912, "c": 8.61}, "sites": [["V", "2c", 0.25, 0.25, 0.2402], ["Cr", "2c", 0.25, 0.25, 0.5836], ["Co", "2c", 0.25, 0.25, 0.9156]], "relaxed_in": "r²SCAN", "starting_structure": "a calculated one from the Alexandria database"}, "values": {"sites": {"V": {"Vzz_1e21_V_per_m2": 0.65, "asymmetry": 0.0, "Vzz_axis": "along c", "isotope": "51V", "quadrupole_coupling_size_MHz": 0.817, "highest_NQR_line_MHz": 0.175}, "Cr": {"Vzz_1e21_V_per_m2": 0.24, "asymmetry": 0.0, "isotope": "53Cr", "quadrupole_coupling_size_MHz": 0.853, "highest_NQR_line_MHz": 0.426}, "Co": {"Vzz_1e21_V_per_m2": -2.13, "asymmetry": 0.0, "isotope": "59Co", "quadrupole_coupling_size_MHz": 21.6, "highest_NQR_line_MHz": 4.62}}}, "ground_state": {"method": "r²SCAN", "program": "dft", "energy_above_hull_meV_per_atom": 71, "magnetic_order": "antiferromagnetic"}, "notes_on_the_results": {"notes": ["By Löwdin's projections, V's d orbitals hold 3.95 electrons, and dxy + dx²−y² − (dxz + dyz)/2 − dz² is −0.03, with z along the axis of Vzz. These counts move charge from anions to cations, so they compare only between sites with like neighbours, and to about 0.03 electron. A positive imbalance makes Vzz more positive, but uneven p orbitals, which aren't counted, often outweigh it.", "At Cr and Co, a coarser mesh of k-points may change the gradient by up to a quarter, or by 0.04 × 10²¹ V/m² where it is small."]}, "run_times": {"this_property": ["r²SCAN single point with electric field gradients, 2 runs (12 atoms, spin-polarised): 19 s (576 k-points) and 44 s (1,296 k-points) on 16 vCPUs (AMD EPYC).", "r²SCAN single point (12 atoms, 576 k-points, spin-polarised): 27 s on 16 vCPUs (AMD EPYC).", "Together these used 24 vCPU-minutes."]}}